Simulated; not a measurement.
{"formula": "K4CoIr3S8", "space_group": "R-3m", "property": "orbital make-up of the electronic states", "method": {"name": "r²SCAN, with Löwdin's projections of the states", "program": "our DFT code", "known_error": "In our tests on 61 crystals, our DFT code and VASP agreed within 0.05 eV on a centre and 1 point on a share nine times in ten, but another choice of orbitals often changes a share by 10 to 60% of itself, and typically moves a centre by 0.1 eV, or by 0.3 for an early metal's d and 0.7 for a metal's p."}, "notes": ["Our DFT code projects the states on free atoms' orbitals, made orthogonal by Löwdin's method, and our own script averages over energy, so counts and shares are approximate.", "A shell's centre is the mean energy of the middle 80% of its filled states, over all its element's atoms, and its marks are the means around their 10% and 90% points. Its count includes its share of the bonds, so a formally empty shell has one too.", "Energies are from the valence-band top, and states are counted down to −12 eV, or −17 for K 3p and S 3p. A shell may have gaps between its marks, so its centre is a mean and needn't be a level. Weight in a distant band can pull a mark far out, and the centre too.", "The shares of the highest filled and the lowest empty state are means over any states that are degenerate with them. Those within 0.3 eV can differ, since a flatter band nearby can outweigh that state.", "The rest of the states lies in shells that aren't named, such as most elements' outer s, or in no orbital, as between the atoms. Most metals' empty p shells aren't projected on, so their neighbours' counts and shares take in part of that weight.", "These states are calculated without spin–orbit coupling, which would split Ir 5d."], "values": {"filled_shells": {"K 3p": {"electrons_per_atom": 6.0, "centre_eV": -14.5, "lower_mark_eV": -14.9, "upper_mark_eV": -13.9}, "Co 3d": {"electrons_per_atom": 7.6, "centre_eV": -1.58, "lower_mark_eV": -3.9, "upper_mark_eV": -0.7}, "Ir 5d": {"electrons_per_atom": 7.6, "centre_eV": -2.56, "lower_mark_eV": -5.5, "upper_mark_eV": -0.5}, "S 3p": {"electrons_per_atom": 4.7, "centre_eV": -3.64, "lower_mark_eV": -5.9, "upper_mark_eV": -0.9}}, "shares_within_0.3_eV_of_the_valence_band_top_percent": {"Ir 5d": 51, "S 3p": 38, "Co 3d": 6, "the rest": 5}, "shares_within_0.3_eV_of_the_conduction_band_bottom_percent": {"Co 3d": 51, "S 3p": 30, "Ir 5d": 5, "the rest": 14}, "shares_of_the_highest_filled_state_percent": {"Ir 5d": 48, "S 3p": 41, "Co 3d": 8, "the rest": 4}, "shares_of_the_lowest_empty_state_percent": {"Co 3d": 52, "S 3p": 23, "Ir 5d": 6, "the rest": 19}}, "structure": {"cell": {"a": 7.318, "c": 20.3}, "sites": [["K", "3a", 0, 0, 0], ["K", "9e", 0.5, 0, 0], ["Co", "3b", 0, 0, 0.5], ["Ir", "9d", 0.5, 0, 0.5], ["S", "6c", 0, 0, 0.2224], ["S", "18h", 0.1629, 0.8371, 0.5552]], "relaxed_in": "r²SCAN", "starting_structure": "a calculated one from the Alexandria database"}, "ground_state": {"method": "r²SCAN", "program": "our DFT code", "energy_above_hull_meV_per_atom": 23, "magnetic_order": "none"}, "notes_on_the_results": {"notes": ["The highest energy at which K 3p holds most of the states is −13.98 eV, with no empty range between that and the next filled states.", "The remaining notes are on the crystal's structure and ground state.", "At its size, the gap in r²SCAN is typically 20 to 40% too narrow, by our tests, and can be under half the real one."]}, "run_times": {"this_property": ["Our DFT code, r²SCAN single point with density of states (16 atoms, 4×4×4 k-mesh, 9×9×9 k-mesh for the density of states): 22 s on 16 vCPUs (Intel Xeon)."]}}